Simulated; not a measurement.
{"formula": "Zr2ON2", "space_group": "P1", "property": "refractive index and optical absorption", "method": {"name": "r²SCAN by independent particles, moved to HSE06's gap, without excitons, local fields, phonons or spin–orbit coupling", "program": "dft", "known_error": "In our tests on 54 crystals with direct gaps over 1.2 eV, it missed the refractive index measured below the gap by 3% on average, while Abbe numbers were about a quarter too high, and absorption near the edge was often only half the measured."}, "notes": ["The onsets share the error of HSE06's gap. In our tests on 150 semiconductors to which it gave 1 to 4 eV, HSE06 missed the measured gap by 0.3 eV on average, and was up to about 1 eV too narrow in ionic ones.", "The remaining notes are on the crystal's structure and ground state.", "The gap in r²SCAN is typically 20 to 30% too narrow, by our tests."], "values": {"refractive_index_at_long_wavelengths": 2.56, "electronic_permittivity": 6.56, "refractive_index_at_589_nm": 2.69, "refractive_index_at_589_nm_by_polarisation": {"at 56° from b": 2.66, "at 37° from b": 2.69, "at 32° from a": 2.71}, "birefringence_at_long_wavelengths": 0.036, "birefringence_at_589_nm": 0.044, "abbe_number": 16, "onset_of_direct_absorption_at_1_per_μm_eV": 3.33, "onset_above_band_gap_eV": 0.54, "onset_of_direct_absorption_at_10_per_μm_eV": 3.9, "direct_absorption_at_589_nm_per_μm": 0, "efficiency_of_an_ideal_solar_cell_0.5_μm_thick_by_direct_absorption_percent": 2.7}, "structure": {"cell": {"a": 8.776, "b": 8.785, "c": 8.794, "alpha": 109.49, "beta": 109.44, "gamma": 109.38}, "sites": [["Zr", "1a", 0, 0, 0], ["Zr", "1a", 0.0001, 0.4952, 0.5037], ["Zr", "1a", 0.0305, 0.2351, 0.7138], ["Zr", "1a", 0.2137, 0.4515, 0.1718], ["Zr", "1a", 0.2412, 0.6901, 0.9569], ["Zr", "1a", 0.2663, 0.2159, 0.4764], ["Zr", "1a", 0.2871, 0.9577, 0.7471], ["Zr", "1a", 0.4656, 0.1802, 0.2175], ["Zr", "1a", 0.4935, 0.4168, 0.9267], ["Zr", "1a", 0.4975, 0.9235, 0.4316], ["Zr", "1a", 0.53, 0.7405, 0.719], ["Zr", "1a", 0.7133, 0.4504, 0.6694], ["Zr", "1a", 0.737, 0.1908, 0.9545], ["Zr", "1a", 0.7553, 0.708, 0.4541], ["Zr", "1a", 0.7787, 0.9492, 0.2456], ["Zr", "1a", 0.9691, 0.6726, 0.2183], ["O", "1a", 0.0079, 0.2385, 0.443], ["O", "1a", 0.0199, 0.9345, 0.2267], ["O", "1a", 0.2001, 0.9301, 0.9525], ["O", "1a", 0.4774, 0.6574, 0.4335], ["O", "1a", 0.5203, 0.9455, 0.1857], ["O", "1a", 0.7665, 0.4451, 0.9338], ["O", "1a", 0.7998, 0.7444, 0.7366], ["O", "1a", 0.9848, 0.432, 0.2344], ["N", "1a", 0.0195, 0.7467, 0.4922], ["N", "1a", 0.2162, 0.7189, 0.2044], ["N", "1a", 0.232, 0.1582, 0.6851], ["N", "1a", 0.2592, 0.2488, 0.235], ["N", "1a", 0.2825, 0.6945, 0.7265], ["N", "1a", 0.2971, 0.4804, 0.9793], ["N", "1a", 0.4828, 0.4773, 0.7028], ["N", "1a", 0.4894, 0.1715, 0.4742], ["N", "1a", 0.5108, 0.9771, 0.6902], ["N", "1a", 0.5206, 0.2146, 0.0063], ["N", "1a", 0.7075, 0.6754, 0.1897], ["N", "1a", 0.7145, 0.4365, 0.421], ["N", "1a", 0.7384, 0.9655, 0.9969], ["N", "1a", 0.777, 0.9765, 0.5022], ["N", "1a", 0.9772, 0.1947, 0.9209], ["N", "1a", 0.9775, 0.4662, 0.7359]], "relaxed_in": "r²SCAN", "starting_structure": "a calculated one from the Materials Project"}, "ground_state": {"method": "r²SCAN", "program": "dft", "energy_above_hull_meV_per_atom": 0, "magnetic_order": "none"}, "notes_on_the_results": {"notes": ["Every transition is moved up by 0.70 eV, which makes the least direct gap 2.87 eV, as in HSE06. The band gap in HSE06 is 2.80 eV, and without phonons nothing is absorbed between the two.", "The transition across r²SCAN's least direct gap, at Γ, is weak: its Kane energy 2|p|²/m is 0.03 eV, as a mean over polarisations. The first transition at that point whose mean Kane energy is 1 eV or more lies 1.31 eV higher.", "Direct absorption that is under 1 per μm, but can still matter in a thick piece, begins at the least direct gap of 2.87 eV.", "Some polarisation reaches 1 per μm at 3.28 eV, and at 3.36 eV all of them do, a spread of 0.08 eV. The first polarisation lies at 53° from a and the last at 17° from b, 73° apart.", "Up to 10 eV, the mean ε₂, smoothed, has a peak of 8.0 at 6.6 eV.", "Sunlight (AM1.5G) offers 3.1 mA/cm² above the band gap of 2.80 eV, of which a film 500 nm thick on a mirror, with no reflection at its front, absorbs 1.2 by direct transitions. With only the radiative loss of a perfect absorber with that gap, a film's efficiency would be 2.7%."]}, "run_times": {"this_property": ["HSE06 single point with band energies (40 atoms, 3×3×3 k-mesh, bands at 8 k-points): 92 s on 32 vCPUs (AMD EPYC).", "r²SCAN single point with independent-particle optics, 2 runs (40 atoms, 48 k-points): 80 s (1 k-point for the optics, 136 empty bands) and 15 min (194 empty bands) on 16 vCPUs (AMD EPYC).", "Together these used 5.1 vCPU-hours."]}}